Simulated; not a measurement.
{"material": "amorphous SiO₂/largely crystalline HfO₂ with an oxide layer of 75% Ac and 25% Sr", "family": "dipole layers between amorphous silica and largely crystalline hafnia", "design": {"dopant": "Ac", "codopant": "Sr", "share": 25}, "added_cations_1e14_per_cm2": {"Ac": 5.44, "Sr": 1.81}, "method": "Learned potentials made this structure. NEP89 quenched the two films, and PET-MAD relaxed them, and then, with every mass set to 25 u, melted the middle of the stack at 5000 K, held it at 3200 K for 4.5 ps, cooled it to 1400 K in 9 ps and then to 100 K, and relaxed it. r²SCAN at 500 eV (PAW, Γ point, dipole correction) then relaxed it for up to 12 steps, towards 0.12 eV/Å. Atoms tagged 0 stayed where the potentials put them, and those tagged 2 moved as one body. The undoped stacks' and crystalline oxides' values were calculated beforehand in the DFT code, with the same PAW files. A threshold shift is the vacuum step of a blank, which is the same stack with a layer of HfO₂, less this stack's.", "check_against_measurements": "This method missed its check: for six elements, differences between mean shifts were 0.32 V off, where 0.25 was allowed and predicting no change gives 0.44. That supports a large change's direction, and not its size. The other quantities are unchecked. No measured shift was compared for Ac. Measured with Sr alone, in other stacks: the most negative of five caps of unknown dose (Kirsch et al., Applied Physics Letters, 2008), whose shifts were 0.25 to 0.6 V in size (Sivasubramani et al., VLSI Symposium 2007).", "limits": "There is no silicon channel, gate metal or fixed charge, and the layer was put at the interface by hand. The potentials have no explicit long-range electrostatics. PET-MAD's energies favour large dipoles more than r²SCAN's do, so it probably exaggerates differences between layers. The slab's free faces can set its gap. The melt's height is fixed by an assumed volume for each oxide, which the added thickness mostly repeats.", "note": "This is one small glass. Its step scatters from glass to glass by 0.6 to 1.2 V, depending on the layer, so only the mean of many is a prediction. A state's shares are as the DFT code divides it among the atoms, and another division would give other shares.", "zero_of_the_shifts": "The blank only adds HfO₂ to HfO₂, which should shift nothing, yet its vacuum step lies 0.26 ± 0.05 V from that of the stack with no layer, for an unknown cause. So the zero of these shifts is unsure by about that much, and those from the blank were mostly more negative than the measured ones.", "threshold_shift_of_all_cells_V": {"mean": -0.721, "standard_error": 0.079, "cells": 128, "mean_from_the_stack_with_no_layer": -0.456}, "r2SCAN": {"vacuum_step_hafnia_less_silica_eV": 0.082, "slab_gap_eV": 3.477, "highest_filled_state_shares": {"O": 0.93, "Si": 0.0, "Hf": 0.04, "Ac": 0.03, "Sr": 0.0}, "lowest_empty_state_shares": {"O": 0.74, "Si": 0.2, "Hf": 0.01, "Ac": 0.02, "Sr": 0.03}, "threshold_shift_V": -2.081, "largest_force_left_eV_per_angstrom": 0.088, "dopants": {"Ac": {"effective_coordination_number": 6.45, "oxygen_bond_angstrom": 2.585, "share_of_its_oxygens_on_Si": 0.07, "share_of_its_oxygens_on_Hf": 0.89}, "Sr": {"effective_coordination_number": 4.56, "oxygen_bond_angstrom": 2.474, "share_of_its_oxygens_on_Si": 0.38, "share_of_its_oxygens_on_Hf": 0.5}}, "Si_O_Si_bridges": 47, "oxygens_on_one_Si": 2, "O_O_bonds": 0}, "HSE06_on_that_structure": {"vacuum_step_hafnia_less_silica_eV": -0.018, "slab_gap_eV": 4.4}, "structure_from_the_learned_potentials": {"cell_angstrom": [10.5, 10.5, 30.0], "elements": "O O O O Si O O Si O O O Si O O Si O O Si O O O O O O O O O O Si O Si O Si O O Si O Si O O O O Si O Si O O Si O O Si Si Si O O Si O O O O O Si Si O Si Si O Si Si Si O O O O O O O O O O O Hf Hf O Hf Hf O O O O O O O O O O O O O Hf O Hf O Hf O O O Hf O O O O Hf O O O O O Hf O Hf O Hf Hf Hf Hf Hf Hf Hf Hf O O O Hf Hf O O Hf O O O Hf O Hf Ac Ac Ac Sr Ac O O Ac O Ac O O Sr O O O O O O", "tags": "1011110101001111001100110100100110001000100101010101011100000001010010011121111122212121112221212222221212111222111122121121111121221222222211121111111111111111111", "positions_angstrom": [[0.958, 1.926, 9.949], [8.316, 8.392, 5.535], [4.92, 4.058, 11.835], [1.473, 0.517, 12.11], [1.216, 2.057, 11.53], [8.32, 7.5, 12.201], [6.318, 6.711, 5.356], [4.06, 2.62, 11.686], [1.421, 1.264, 5.61], [6.614, 0.55, 10.505], [6.534, 1.057, 6.035], [5.37, 5.598, 6.048], [4.66, 9.407, 10.399], [4.402, 5.08, 9.61], [8.957, 8.823, 11.443], [10.424, 2.711, 12.246], [9.181, 1.003, 5.677], [1.27, 0.757, 8.907], [7.853, 2.292, 12.024], [6.414, 0.469, 13.327], [0.269, 9.429, 5.811], [5.67, 9.144, 5.843], [8.51, 10.178, 12.177], [3.302, 7.424, 9.282], [2.613, 5.385, 7.651], [6.704, 5.755, 10.926], [7.86, 4.992, 8.213], [8.038, 2.604, 7.393], [5.129, 5.438, 10.997], [3.978, 0.631, 5.811], [2.709, 4.539, 6.267], [9.19, 6.201, 10.143], [3.791, 8.08, 10.69], [3.137, 3.019, 6.564], [5.168, 0.045, 8.109], [8.206, 8.943, 8.435], [1.385, 9.871, 9.728], [0.126, 0.5, 6.194], [1.202, 4.577, 5.675], [2.591, 0.856, 7.98], [2.478, 3.031, 11.661], [9.595, 8.329, 7.857], [6.825, 8.054, 6.118], [4.507, 6.868, 11.53], [2.78, 1.459, 6.48], [4.327, 1.635, 10.355], [8.992, 4.563, 5.873], [8.198, 6.061, 11.423], [10.44, 6.802, 5.883], [4.34, 1.96, 13.084], [10.389, 5.257, 6.356], [1.37, 9.58, 11.311], [3.793, 6.082, 8.492], [0.044, 8.728, 11.623], [9.24, 3.634, 10.048], [7.251, 0.745, 12.006], [3.939, 5.173, 5.379], [8.042, 10.459, 7.87], [7.034, 8.044, 7.747], [0.086, 0.824, 7.806], [4.993, 6.322, 7.449], [9.786, 8.22, 6.241], [7.77, 4.099, 6.863], [8.262, 8.846, 10.014], [9.235, 4.966, 9.082], [5.171, 0.326, 9.754], [6.305, 4.276, 6.205], [5.329, 0.082, 6.486], [9.047, 3.337, 11.642], [7.97, 1.132, 6.758], [10.423, 5.112, 7.99], [2.616, 8.624, 11.698], [7.644, 5.431, 17.504], [5.373, 2.23, 18.428], [5.833, 7.062, 24.589], [9.766, 3.332, 21.028], [8.747, 2.893, 18.471], [0.321, 1.601, 19.249], [5.491, 8.504, 18.919], [10.218, 4.864, 17.054], [8.595, 1.811, 22.827], [1.875, 8.808, 24.216], [4.462, 0.059, 23.116], [2.947, 4.815, 18.09], [9.709, 3.561, 23.116], [3.263, 5.361, 19.935], [5.873, 5.306, 22.633], [9.878, 7.315, 20.932], [4.563, 1.645, 15.956], [5.422, 8.968, 15.68], [8.274, 7.057, 24.642], [3.023, 0.058, 24.64], [3.346, 5.309, 22.828], [4.477, 3.712, 21.02], [0.582, 7.061, 24.588], [6.975, 6.402, 15.115], [5.833, 3.558, 24.591], [0.625, 8.807, 22.631], [3.023, 3.558, 24.644], [1.874, 5.308, 24.216], [8.274, 0.058, 24.64], [7.127, 8.808, 24.217], [9.522, 7.595, 15.584], [1.875, 1.806, 24.216], [2.277, 7.426, 19.999], [0.623, 5.309, 22.629], [9.583, 10.444, 20.971], [0.692, 8.769, 20.481], [1.963, 2.122, 16.999], [3.346, 1.81, 22.827], [8.597, 8.808, 22.827], [8.594, 5.31, 22.826], [3.704, 2.966, 17.409], [7.726, 6.271, 20.087], [7.004, 3.335, 20.239], [7.052, 0.754, 19.91], [8.274, 3.56, 24.643], [5.873, 1.8, 22.634], [8.78, 5.69, 15.833], [0.623, 1.8, 22.632], [6.833, 3.628, 17.95], [2.007, 10.322, 20.41], [7.126, 1.807, 24.218], [3.825, 8.924, 19.898], [1.695, 0.359, 18.122], [6.261, 5.211, 20.659], [1.58, 2.169, 20.652], [9.634, 9.146, 16.81], [4.46, 3.56, 23.12], [5.305, 1.862, 20.396], [3.023, 7.058, 24.641], [5.874, 8.806, 22.633], [4.624, 0.015, 20.968], [9.712, 0.06, 23.114], [7.126, 5.308, 24.218], [3.346, 8.809, 22.826], [0.583, 3.56, 24.585], [4.461, 7.06, 23.117], [5.833, 0.06, 24.589], [0.582, 0.059, 24.588], [1.753, 4.135, 20.441], [8.809, 1.79, 20.172], [4.632, 6.807, 20.942], [9.711, 7.059, 23.114], [6.187, 3.062, 14.538], [7.545, 8.687, 20.339], [5.505, 6.758, 16.924], [7.411, 8.713, 14.323], [9.916, 2.453, 16.327], [5.24, 4.196, 16.484], [0.641, 10.497, 16.445], [9.931, 5.217, 19.412], [3.152, 1.956, 19.393], [6.294, 0.065, 17.241], [8.088, 8.856, 18.048], [0.318, 9.167, 18.581], [3.953, 0.005, 14.396], [8.722, 3.953, 14.876], [5.282, 5.148, 18.966], [3.322, 9.716, 18.13], [8.68, 4.79, 12.301], [8.429, 10.399, 15.88], [7.277, 2.331, 16.491]]}, "structure_after_r2SCAN": {"cell_angstrom": [10.5, 10.5, 30.0], "elements": "O O O O Si O O Si O O O Si O O Si O O Si O O O O O O O O O O Si O Si O Si O O Si O Si O O O O Si O Si O O Si O O Si Si Si O O Si O O O O O Si Si O Si Si O Si Si Si O O O O O O O O O O O Hf Hf O Hf Hf O O O O O O O O O O O O O Hf O Hf O Hf O O O Hf O O O O Hf O O O O O Hf O Hf O Hf Hf Hf Hf Hf Hf Hf Hf O O O Hf Hf O O Hf O O O Hf O Hf Ac Ac Ac Sr Ac O O Ac O Ac O O Sr O O O O O O", "tags": "1011110101001111001100110100100110001000100101010101011100000001010010011121111122212121112221212222221212111222111122121121111121221222222211121111111111111111111", "positions_angstrom": [[0.972, 1.93, 9.937], [8.316, 8.392, 5.535], [4.894, 3.996, 11.806], [1.419, 0.475, 12.081], [1.204, 2.027, 11.533], [8.296, 7.495, 12.185], [6.318, 6.711, 5.356], [4.06, 2.54, 11.725], [1.421, 1.264, 5.61], [6.632, 0.522, 10.477], [6.534, 1.057, 6.035], [5.37, 5.598, 6.048], [4.687, 9.357, 10.376], [4.413, 5.071, 9.587], [8.956, 8.809, 11.436], [10.411, 2.692, 12.216], [9.181, 1.003, 5.677], [1.27, 0.757, 8.907], [7.832, 2.273, 11.982], [6.438, 0.317, 13.273], [0.269, 9.429, 5.811], [5.67, 9.144, 5.843], [8.605, 10.22, 12.096], [3.3, 7.419, 9.266], [2.613, 5.385, 7.651], [6.694, 5.712, 10.94], [7.86, 4.992, 8.213], [8.038, 2.604, 7.393], [5.118, 5.385, 11.003], [3.978, 0.631, 5.811], [2.709, 4.539, 6.267], [9.166, 6.2, 10.132], [3.799, 8.051, 10.687], [3.137, 3.019, 6.564], [5.168, 0.045, 8.109], [8.206, 8.943, 8.435], [1.366, 9.859, 9.7], [0.126, 0.5, 6.194], [1.202, 4.577, 5.675], [2.591, 0.856, 7.98], [2.482, 2.97, 11.702], [9.595, 8.329, 7.857], [6.825, 8.054, 6.118], [4.487, 6.822, 11.518], [2.78, 1.459, 6.48], [4.306, 1.579, 10.356], [8.992, 4.563, 5.873], [8.187, 6.045, 11.43], [10.44, 6.802, 5.883], [4.349, 1.841, 13.092], [10.389, 5.257, 6.356], [1.35, 9.544, 11.284], [3.793, 6.082, 8.492], [0.045, 8.653, 11.576], [9.234, 3.636, 10.042], [7.274, 0.706, 11.992], [3.939, 5.173, 5.379], [8.042, 10.459, 7.87], [7.034, 8.044, 7.747], [0.086, 0.824, 7.806], [4.993, 6.322, 7.449], [9.786, 8.22, 6.241], [7.77, 4.099, 6.863], [8.254, 8.822, 10.003], [9.235, 4.966, 9.082], [5.18, 0.297, 9.769], [6.305, 4.276, 6.205], [5.329, 0.082, 6.486], [9.027, 3.323, 11.647], [7.97, 1.132, 6.758], [10.423, 5.112, 7.99], [2.609, 8.605, 11.657], [7.617, 5.182, 17.5], [5.388, 2.008, 18.532], [5.917, 6.793, 24.698], [9.888, 3.044, 21.133], [8.787, 2.7, 18.588], [0.341, 1.352, 19.339], [5.481, 8.25, 18.996], [10.192, 4.628, 17.042], [8.68, 1.541, 22.936], [1.96, 8.538, 24.324], [4.546, -0.21, 23.225], [2.976, 4.625, 18.171], [9.794, 3.292, 23.225], [3.314, 5.147, 20.013], [5.958, 5.036, 22.742], [9.948, 7.058, 21.032], [4.55, 1.456, 16.039], [5.406, 8.77, 15.69], [8.359, 6.788, 24.75], [3.107, -0.211, 24.749], [3.431, 5.04, 22.937], [4.531, 3.444, 21.129], [0.666, 6.791, 24.696], [6.936, 6.114, 15.074], [5.917, 3.289, 24.7], [0.71, 8.538, 22.739], [3.108, 3.289, 24.752], [1.959, 5.039, 24.324], [8.359, -0.211, 24.749], [7.212, 8.538, 24.326], [9.474, 7.373, 15.638], [1.96, 1.537, 24.325], [2.343, 7.201, 20.067], [0.708, 5.04, 22.738], [9.646, 10.179, 21.072], [0.71, 8.539, 20.561], [1.956, 1.906, 17.082], [3.43, 1.54, 22.936], [8.682, 8.538, 22.935], [8.679, 5.04, 22.934], [3.704, 2.732, 17.509], [7.776, 5.997, 20.172], [7.045, 3.074, 20.374], [7.113, 0.512, 19.978], [8.358, 3.291, 24.752], [5.958, 1.531, 22.742], [8.759, 5.446, 15.846], [0.707, 1.53, 22.74], [6.862, 3.402, 18.07], [2.053, 10.067, 20.494], [7.21, 1.537, 24.326], [3.83, 8.734, 19.952], [1.691, 0.134, 18.2], [6.301, 4.968, 20.762], [1.591, 1.959, 20.744], [9.622, 8.916, 16.879], [4.545, 3.29, 23.229], [5.371, 1.617, 20.499], [3.108, 6.789, 24.75], [5.958, 8.537, 22.742], [4.695, -0.239, 21.061], [9.796, -0.21, 23.223], [7.211, 5.039, 24.327], [3.43, 8.539, 22.935], [0.667, 3.291, 24.694], [4.546, 6.791, 23.226], [5.918, -0.21, 24.698], [0.667, -0.21, 24.696], [1.812, 3.92, 20.517], [8.862, 1.552, 20.257], [4.719, 6.509, 21.069], [9.796, 6.79, 23.223], [6.203, 2.945, 14.658], [7.554, 8.453, 20.469], [5.48, 6.485, 16.983], [7.386, 8.499, 14.405], [9.898, 2.202, 16.385], [5.219, 3.975, 16.591], [0.613, 10.29, 16.52], [9.994, 4.968, 19.476], [3.133, 1.731, 19.465], [6.273, -0.177, 17.349], [8.115, 8.658, 18.149], [0.359, 8.926, 18.646], [3.982, -0.136, 14.492], [8.689, 3.726, 14.848], [5.332, 4.877, 19.058], [3.37, 9.57, 18.196], [8.703, 4.786, 12.298], [8.406, 10.144, 15.931], [7.299, 2.133, 16.598]]}, "run_times": ["melt and quench of 2 cells with the learned potential PET-MAD, 64 runs (163 atoms): 2,123 to 6,211 s each on 4 vCPUs (AMD EPYC, Intel Xeon).", "r²SCAN relaxation, 128 runs (163 atoms): 343 to 2,501 s each on 16 vCPUs (AMD EPYC, Intel Xeon).", "HSE06 single point, 4 runs (163 atoms): 776 to 2,224 s each on 16 vCPUs (AMD EPYC, Intel Xeon)."]}